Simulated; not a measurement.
{"formula": "Zr6CoCu", "space_group": "I4/mmm", "property": "orbital make-up of the electronic states", "method": {"name": "r²SCAN, with Löwdin's projections of the states", "program": "our DFT code", "known_error": "In our tests on 61 crystals, our DFT code and VASP agreed within 0.05 eV on a centre and 1 point on a share nine times in ten, but another choice of orbitals often changes a share by 10 to 60% of itself, and typically moves a centre by 0.1 eV, or by 0.3 for an early metal's d and 0.7 for a metal's p."}, "notes": ["Our DFT code projects the states on free atoms' orbitals, made orthogonal by Löwdin's method, and our own script averages over energy, so counts and shares are approximate.", "A shell's centre is the mean energy of the middle 80% of its filled states, over all its element's atoms, and its marks are the means around their 10% and 90% points. Its count includes its share of the bonds, so a formally empty shell has one too.", "Energies are from the Fermi level, and states are counted down to −12 eV, or −17 for Zr 4d. A shell may have gaps between its marks, so its centre is a mean and needn't be a level. Weight in a distant band can pull a mark far out, and the centre too.", "Densities of states are of both spins, and are converged to about 5%, except beside narrow peaks and in dips. Those at the Fermi level are averaged over about 0.1 eV, so beside a steep edge they take in its tail.", "The rest of the states lies in shells that aren't named, such as most elements' outer s, or in no orbital, as between the atoms. Most metals' empty p shells aren't projected on, so their neighbours' counts and shares take in part of that weight.", "The remaining notes are on the crystal's structure and ground state.", "r²SCAN puts the magnetic metals Cr, Fe and Co too low in energy beside many of their compounds, so one that has been made can seem unstable, most of all where that element is among its competing phases.", "r²SCAN can give a metal moments that are too large, or that the real one lacks, and can choose the wrong order."], "structure": {"cell": {"a": 4.554, "c": 15.442}, "sites": [["Zr", "4e", 0, 0, 0.2497], ["Zr", "8g", 0, 0.5, 0.1071], ["Co", "2a", 0, 0, 0], ["Cu", "2b", 0, 0, 0.5]], "relaxed_in": "r²SCAN", "starting_structure": "a calculated one from the Alexandria database"}, "values": {"filled_shells": {"Zr 4d": {"electrons_per_atom": 3.2, "centre_eV": -1.54, "lower_mark_eV": -3.5, "upper_mark_eV": -0.4}, "Co 3d": {"electrons_per_atom": 7.8, "centre_eV": -2.32, "lower_mark_eV": -3.6, "upper_mark_eV": -1.1}, "Cu 3d": {"electrons_per_atom": 9.6, "centre_eV": -3.51, "lower_mark_eV": -3.9, "upper_mark_eV": -2.4}}, "states_at_the_fermi_level_per_eV_per_atom": 0.69, "mean_states_per_eV_per_atom_in_ranges_from_the_fermi_level": {"−1.5 to 0 eV": 1.1, "−0.3 to 0 eV": 0.78, "0 to 0.3 eV": 0.74, "0 to 1.5 eV": 0.98}, "shares_at_the_fermi_level_percent": {"Zr 4d": 73, "Co 3d": 5, "Cu 3d": 2, "the rest": 20}, "states_at_the_fermi_level_per_eV_per_atom_of_its_element": {"Zr 4d": 0.67, "Co 3d": 0.29, "Cu 3d": 0.089}}, "ground_state": {"method": "r²SCAN", "program": "our DFT code", "energy_above_hull_meV_per_atom": 31, "magnetic_order": "ferromagnetic"}, "notes_on_the_results": {"notes": ["Within 1.5 eV of the Fermi level the density of states, per eV and atom and averaged over about 0.1 eV, is highest (1.48) at the upper end of that range. Within 1.5 eV of the Fermi level it is lowest (0.65) at +0.10 eV."]}, "run_times": {"this_property": ["Our DFT code, r²SCAN single point with density of states (8 atoms, 8×8×8 k-mesh, 15×15×15 k-mesh for the density of states, spin-polarised): 55 s on 16 vCPUs (Intel Xeon)."]}}